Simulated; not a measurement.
{"what": "Modifying a surface, as before an etch: OH replaced by Cl, on hydroxylated bixbyite In₂O₃(111), with 3.4 bridging OH per nm²", "coverage": "1 exchange in the cell, which is 0.6 per nm², or 1 for each (1×1) cell of the unreconstructed face", "series": "The coverage changes, through 1, 2, 4 and 6 in the cell.", "method": "Plane-wave PAW DFT in our DFT code, with a smooth cutoff centred on 570 eV, a Γ-centred 2×2 mesh, a dipole correction, and Gaussian smearing of 0.02 eV, extrapolated to zero. Slabs and gases were relaxed in r²SCAN+rVV10. RPBE, rev-vdW-DF2 and HSE06 are single points on the r²SCAN+rVV10 structures and lattice, and of those only rev-vdW-DF2 has dispersion. The cell keeps the untreated lattice, so a modified layer can be strained. Energies have no zero-point, thermal or spin–orbit terms, and none is a barrier. Each slab's energy had a search for lower electronic states, spin-polarised ones included (a lighter one in HSE06). Each gas is the lowest of a few shapes, in each functional's own lowest spin, which needn't be the measured ground state.", "starting_surface": "In₄₈H₁₂O₇₈, over 177.7 Å². The slab was cut from the bulk crystal, with 3 trilayers, of which the lowest is held. Water was split on it, at places that were sought with the learned potential PET-MAD and ranked in r²SCAN+rVV10. Its back has the same ending, which is held too.", "search": "Basin hopping with short anneals, on the learned potentials PET-MAD-XS and PET-MAD-S (1.6), which have no spin, tried 5,346 structures, with the added atoms on the surface, in its bonds and beneath it. The lowest structures with other added elements were also tried here, first on a learned potential. The surface's own atoms could move, but none was added or lost beyond the exchange, which fixes only the net composition. A structure didn't count if a molecule had come off (but for a hydride that hydrogen bonds hold), if two like added atoms had bonded, if one lay among the held atoms, or if it stood over 6 Å above the starting top. DFT calculated 16 of them and relaxed 12, with PET-MAD-S choosing the optimiser's steps. The lowest in this cell needn't be the real surface's form, nor one that it can reach.", "known_errors": "This surface's values haven't been checked against measurements. On elemental metals, r²SCAN+rVV10 overbound 14 measured adatoms by a mean 12% of their bonds (0.41 eV), and RPBE erred by 5%. Against nine measured enthalpies of reactions among main-group gases, the bare electronic energies were off by a mean 2% (0.16 eV) in r²SCAN+rVV10, 8% in RPBE, 5% in rev-vdW-DF2 and 2% in HSE06. Against four of tungsten's fluorides, which also lack spin–orbit coupling, r²SCAN+rVV10 overbound by a mean 7% (0.9 eV). Removal energies haven't been checked against measurements, and aren't etch rates. They can jump by several eV between coverages, with how well the hole heals. Of about 1,600 whose remaining atoms another calculation also reached, a fifth were over 10% lower with the rest in its lowest known form. RPBE's removal energies can be far below the others'. In one test each on Si, TiN and HfO₂, relaxing the slabs in RPBE at its own volume raised them by 1, 5 and 19% (up to 0.65 eV), which closed under a fifth of that difference. A second search, twice as hard and from another seed, ended over 0.05 eV a cell above or below the first in 3 of 78 plain overlayers, and in 33 of 76 rebuilt layers. Those 33 differed by a median 3% of the mean reaction energy (0.04 eV), and four by over 10%. On the same structures and one k-point, VASP differed from our DFT code by a mean 0.7% in both 173 reaction energies (0.01 eV) and 100 removal energies (0.03 eV).", "lowest_structure_in_r²SCAN+rVV10": "The added atoms lie on the surface, and break none of its back bonds.", "reaction_energies_eV (negative is downhill)": [{"reaction": "OH(surface) + HCl(g) → Cl(surface) + H₂O(g)", "mean_from_the_starting_surface": {"r²SCAN+rVV10": -1.05, "RPBE": -0.88, "rev-vdW-DF2": -0.95, "HSE06": -1.04}, "methods_on_its_sign": "they agree"}, {"reaction": "OH(surface) + 1/2 Cl₂(g) → Cl(surface) + 1/2 O₂(g) + 1/2 H₂(g)", "mean_from_the_starting_surface": {"r²SCAN+rVV10": 0.48, "RPBE": 0.58, "rev-vdW-DF2": 0.61, "HSE06": 0.59}, "methods_on_its_sign": "they agree"}], "the_modified_layer": {"about": "All in r²SCAN+rVV10, as means over each group. For the surface's own atoms, two numbers are the values before and after the modification. Bonds are judged by distance. A back bond joins two of the starting surface's atoms, other than H and terminal groups, and counts as broken once it's 25% longer or another atom has gone into it. ICOHP (more negative for a stronger covalent bond, and not a bond energy) and the bond order ICOBI come from our DFT code's own, still provisional projection, and compare only between bonds of the same elements. Bader's charges are left out where their basins are in doubt. Löwdin's depend on the projection, and show only trends.", "added_atoms": [{"atoms": "1 Cl, bonded to 2 In", "height_over_those_Å": 1.82, "Bader_charge_e": -0.69, "Löwdin_charge_e": -0.34, "Cl–In": {"length_Å": 2.711, "range_Å": [2.63, 2.79], "ICOHP_eV": -2.74, "ICOBI": 0.38}}], "lowest_and_highest_added_atom_over_the_starting_top_Å": [-0.46, -0.46], "mean_distance_to_the_nearest_like_added_atom_Å": {"Cl": 14.32}, "the_surface's_atoms": [{"atoms": "2 In, bonded to 1 Cl of the added atoms", "rise_Å": -0.03, "Bader_charge_e": [1.97, 1.93], "change_of_Löwdin_charge_e": -0.06, "back_bonds_an_atom": {"before": 6.0, "kept": 5.0, "lost_in_the_exchange": 1.0}, "kept_back_bonds": {"to": "O", "length_Å": [2.204, 2.188], "ICOHP_eV": [-3.42, -3.51], "ICOBI": [0.414, 0.427]}}], "broken_back_bonds_in_the_cell": 0}, "levels_eV": {"about": "The edges are the highest filled and lowest empty levels on the mesh, from the vacuum over the top face. The whole slab's are often states of its untreated back, so the upper half's take only levels with a third or more of their weight above about the starting slab's middle, and can jump by 1 eV or more as a level crosses that share. They are a thin slab's, which may be surface states, and aren't the bulk's ionisation energy or electron affinity.", "edges": {"r²SCAN+rVV10": {"before": {"whole_slab": [-5.77, -4.0], "upper_half": [-5.77, -4.0]}, "after": {"whole_slab": [-6.12, -4.33], "upper_half": [-6.12, -4.33]}}, "HSE06": {"before": {"whole_slab": [-6.43, -3.7], "upper_half": [-6.43, -3.7]}, "after": {"whole_slab": [-6.8, -4.04], "upper_half": [-6.8, -4.04]}}}, "rise_of_the_vacuum_level_over_the_held_atoms'_potential": {"r²SCAN+rVV10": 0.36, "RPBE": 0.35, "rev-vdW-DF2": 0.34, "HSE06": 0.37}}, "other_structures": {"others_that_r²SCAN+rVV10_relaxed_to_within_0.01_to_0.2_eV_a_cell": 3, "some_with_other_sites_or_bonds (which needn't be the next lowest)": [{"r²SCAN+rVV10_energy_above_this_one_eV_a_cell": 0.3, "added_atoms": "1 Cl bonded to 3 In. Broken bonds of the surface's own: 0."}, {"r²SCAN+rVV10_energy_above_this_one_eV_a_cell": 0.32, "added_atoms": "1 Cl bonded to 2 In. Broken bonds of the surface's own: 2. New ones: 1."}]}, "structure": {"about": "Relaxed in r²SCAN+rVV10, in Cartesian Å, and without its 89 deepest atoms.", "cell": [[14.324, 0.0, 0.0], [-7.162, 12.405, 0.0], [0.0, 0.0, 30.0]], "added": ["Cl 2.00 11.70 12.19"], "others": ["H 2.32 4.78 12.64", "H -4.20 8.00 12.64", "H -5.41 11.53 12.35", "H -0.12 1.95 12.35", "H 5.48 11.36 12.34", "O 2.16 4.79 11.69", "O -4.10 8.13 11.69", "O -5.48 11.41 11.40", "O 0.03 1.95 11.40", "O 5.49 11.46 11.38", "O 6.91 8.30 11.03", "O 3.67 1.84 11.03", "O 10.90 2.27 10.99", "O 8.96 5.04 10.89", "O 5.46 5.25 10.89", "O 7.03 2.13 10.87", "O -2.00 5.06 10.78", "O -1.82 11.60 10.78", "O 3.78 8.15 10.76", "In 8.95 2.94 10.47", "In 1.89 2.94 10.47", "In 8.75 9.29 10.46", "In 7.28 6.28 10.45", "In 5.22 3.18 10.45", "In 10.90 0.19 10.42", "In 10.65 6.34 10.33", "In 3.49 6.07 10.33", "In 7.24 0.02 10.30", "In -7.15 12.40 10.21", "In 5.37 9.41 10.11", "In -3.70 12.35 10.10", "In -1.68 3.07 10.10", "In 2.10 9.12 9.97", "In -0.34 6.04 9.96", "In -1.79 9.68 9.95", "O 1.49 7.00 9.81", "O 0.35 10.22 9.80", "O -1.87 7.62 9.80", "O 9.10 0.79 9.54", "O 0.27 3.95 9.48", "O -3.89 10.19 9.48", "O 3.62 10.67 9.47", "O 9.03 7.48 9.46", "O 3.32 4.09 9.46", "O 7.19 10.48 9.31", "O 1.65 0.99 9.31", "O 12.67 0.94 9.30"]}, "run_times": ["r²SCAN+rVV10 relaxation of the starting surface in our DFT code, with other functionals' single points (138 atoms): 1,488 s on 16 vCPUs (Intel Xeon).", "r²SCAN+rVV10 relaxations of a gas in our DFT code, with other functionals' single points, 5 runs (2 to 3 atoms): 29 to 800 s each on 8 vCPUs (AMD EPYC).", "relaxations with the treatment undone, on the learned potential PET-MAD-S (1.6): 155 s on 16 vCPUs (Intel Xeon).", "HSE06 single points in our DFT code, from r²SCAN+rVV10's states, 2 runs (137 to 138 atoms): 52 to 56 s each on one H200.", "basin hopping on the learned potentials PET-MAD-XS and PET-MAD-S (1.6), 2 runs (137 atoms): 2,109 to 2,421 s each on 16 vCPUs (AMD EPYC).", "r²SCAN+rVV10 relaxations of a coverage's candidates in our DFT code, with other functionals' single points (137 atoms): 5,460 s on 16 vCPUs (Intel Xeon).", "relaxations with a learned potential, and not DFT (137 atoms): 1 s on one shared H100.", "a look for atoms to remove, on the learned potential PET-MAD-S (1.6): 1 s on 16 vCPUs (AMD EPYC)."]}